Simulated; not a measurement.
{"formula": "Zn7Sb2O12", "space_group": "C2/c", "property": "effective masses", "method": {"name": "r²SCAN without spin–orbit coupling or phonons, as the bare bands' conductivity masses, averaged over each edge's carriers at 300 K", "program": "The DFT code and BoltzTraP2 26.3.1"}, "notes": ["A carrier's mass is the harmonic mean over directions.", "The distance to the next band is the least at one k-point, among the states within 0.1 eV of the edge.", "Values are capped at 50 mₑ. A heavier mass is only rough, and the interpolation's noise can make it far too light.", "The remaining notes are on the crystal's structure and ground state.", "The gap of an oxide of Zn, Cd, In or tetravalent Sn in r²SCAN is often half the real one."], "caution": "Some of these results are doubtful; see the notes after them.", "values": {"electron_mass_mₑ": 0.27, "electron_density_of_states_mass_mₑ": 0.26, "effective_density_of_conduction_states_at_300_K_per_cm3": 3.4e+18, "conduction_bottom_at": "Γ", "distance_to_the_next_conduction_band_eV": 1.6, "hole_mass_mₑ": 3.6, "hole_masses_by_direction_mₑ": {"at 3° from a": 2.4, "along b": 2.5, "at 3° from the normal to the ab plane": "over 50"}, "hole_density_of_states_mass_mₑ": 5.7, "effective_density_of_valence_states_at_300_K_per_cm3": 3.4e+20, "valence_top_at": "Γ", "distance_to_the_next_valence_band_eV": 0.0}, "structure": {"cell": {"a": 8.597, "b": 8.646, "c": 13.388, "beta": 106.89}, "sites": [["Zn", "4a", 0, 0, 0], ["Zn", "4c", 0.25, 0.25, 0], ["Zn", "4e", 0, 0.8556, 0.25], ["Zn", "8f", 0.0758, 0.2365, 0.1612], ["Zn", "8f", 0.155, 0.3562, 0.5769], ["Sb", "8f", 0.1717, 0.4934, 0.3355], ["O", "8f", 0.0183, 0.2301, 0.006], ["O", "8f", 0.073, 0.4946, 0.1754], ["O", "8f", 0.1027, -0.0031, 0.1714], ["O", "8f", 0.1586, 0.265, 0.3273], ["O", "8f", 0.1747, 0.2783, 0.8352], ["O", "8f", 0.2404, 0.4971, 0.4889]], "relaxed_in": "r²SCAN", "starting_structure": "a calculated one from the Materials Project"}, "ground_state": {"method": "r²SCAN", "program": "dft", "energy_above_hull_meV_per_atom": 17, "magnetic_order": "none"}, "notes_on_the_results": {"notes": ["Holes, whose edge lies at Γ: 2.37 mₑ at 3° from a, 2.49 along b and 56 at 3° from the normal to the ab plane, with a harmonic mean of 3.57. Their density-of-states mass, with all bands and valleys, is 5.71 mₑ. At the edge's own wavevector, the next band lies 0.02 eV lower. Among the states within 0.1 eV of the edge, that vertical distance falls to zero.", "The gap of these bands, 1.36 eV, is well under HSE06's with spin–orbit coupling, 2.61, so a light band's mass is probably too light.", "The remaining notes are on the crystal's structure and ground state.", "The crystal lies 17 meV per atom above another structure of this formula, in space group Cmme."], "on_the_method": {"known_error": "We have no test on bands as narrow as its holes', whose masses depend strongly on the functional, and whose real carriers often hop as small polarons."}}, "run_times": {"this_property": ["r²SCAN single point with band energies, 6 runs (42 atoms, 24 k-points): from 20 s (bands at 39 k-points) to 3.1 min (bands at 269 k-points) on 16 vCPUs, summing to 8.5 min.", "BoltzTraP2, band interpolation and Boltzmann transport (42 atoms, 5 bands, 615 irreducible k-points): 15 s on 4 vCPUs (Intel Xeon).", "Together these used 2.3 vCPU-hours."]}}